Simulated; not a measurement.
{"formula": "Mo3CrRh6", "space_group": "P2_1/m", "property": "relaxed structure and formation energy", "method": {"name": "r²SCAN", "program": "dft", "known_error": "On magnetic metals in our tests, it missed measured formation enthalpies by 0.08 eV per atom and volumes by 2% on average. Its competing phases and elements may have used any of our builds. Put on one zero, their energies agreed within 0.13 meV per atom in nine of ten, but about one magnetic run in fifty ended in another state."}, "notes": ["A learned potential took the relaxation's first steps, and DFT finished it. No distortion of lower symmetry was looked for, except any that an order of spins or orbitals brings, so the crystal may be unstable against one.", "The hull is built from a list of measured and predicted phases of these elements, in the same method. Most of those were relaxed by a learned potential and then loosely by DFT, which in a few left the potential's cell as it was.", "In our tests the cohesive energies of 22 transition metals missed by 0.4 eV per atom on average, and a compound carries its elements' errors in proportion.", "The states at the Fermi level are averaged over about 0.1 eV.", "A label such as Mo1 counts that element's sites, in the structure's order.", "The formation energy is relative to bcc Mo, antiferromagnetic bcc Cr and fcc Rh.", "Our list of phases has no other structure of this formula, so none was compared.", "r²SCAN puts the magnetic metals Cr, Fe and Co too low in energy beside many of their compounds, so one that has been made can seem unstable, most of all where that element is among its competing phases. In our tests, the formation energies of CoSb, Co₂P, Zr₂Co, HfCo₂, FeGe, FeSi and Cr₃Si lay about 0.1 to 0.2 eV per atom above measured ones, but those of Pt's alloys with Cr or Fe (CrPt₃, FePt, FePt₃ and Fe₃Pt) lay about as far below.", "r²SCAN can give a metal moments that are too large, or that the real one lacks, and can choose the wrong order."], "caution": "Some of these results are doubtful; see the notes after them.", "structure": {"cell": {"a": 7.237, "b": 4.351, "c": 9.447, "beta": 108.65}, "sites": [["Mo", "2e", 0.1003, 0.25, 0.2336], ["Mo", "2e", 0.2974, 0.25, 0.0322], ["Mo", "2e", 0.6924, 0.25, 0.6313], ["Cr", "2e", 0.9007, 0.25, 0.431], ["Rh", "2e", 0.0956, 0.25, 0.7286], ["Rh", "2e", 0.293, 0.25, 0.5326], ["Rh", "2e", 0.502, 0.25, 0.3313], ["Rh", "2e", 0.5003, 0.25, 0.8324], ["Rh", "2e", 0.7015, 0.25, 0.1358], ["Rh", "2e", 0.8975, 0.25, 0.9323]], "relaxed_in": "r²SCAN", "before_relaxation": {"source": "a calculated one from the Alexandria database", "space_group": "P2_1/m", "cell": {"a": 7.27, "b": 4.375, "c": 9.483, "beta": 108.49}, "sites": [["Mo", "2e", 0.0961, 0.25, 0.2385], ["Mo", "2e", 0.2985, 0.25, 0.0315], ["Mo", "2e", 0.6971, 0.25, 0.6276], ["Cr", "2e", 0.907, 0.25, 0.4353], ["Rh", "2e", 0.0937, 0.25, 0.7247], ["Rh", "2e", 0.2894, 0.25, 0.5323], ["Rh", "2e", 0.501, 0.25, 0.3314], ["Rh", "2e", 0.5012, 0.25, 0.8344], ["Rh", "2e", 0.7034, 0.25, 0.1385], ["Rh", "2e", 0.8982, 0.25, 0.9314]]}}, "values": {"formation_energy_eV_per_atom": -0.196, "energy_above_hull_meV_per_atom": 34, "cohesive_energy_eV_per_atom": 5.5, "band_gap_eV": 0.0, "states_at_fermi_level_per_eV_per_atom": 0.68, "unenhanced_sommerfeld_coefficient_mJ_per_K2_per_mol_of_atoms": 1.6, "density_g_per_cm3": 11.28, "volume_Å3_per_atom": 14.09, "magnetic_order": "antiferromagnetic", "kind_of_order_is_decided_in_this_method": true, "net_moment_μB_per_formula_unit": 0.0, "dimensions_of_bonding": 3, "is_polar": false, "nearest_neighbours_Å": {"Cr–Rh": 2.65, "Mo–Rh": 2.67, "Rh–Rh": 2.67}, "neighbours": {"Mo1": "8 Rh at 2.68 to 2.75 Å, 1 Cr at 2.70 Å and 3 Mo at 2.72 Å [anticuboctahedron]", "Mo2": "11 Rh at 2.67 to 2.77 Å and 1 Mo at 2.72 Å [anticuboctahedron]", "Mo3": "9 Rh at 2.68 to 2.76 Å, 2 Mo at 2.72 Å and 1 Cr at 2.77 Å [anticuboctahedron]", "Cr": "8 Rh at 2.65 to 2.73 Å, 2 Mo at 2.70 and 2.77 Å and 2 Cr at 2.70 Å [anticuboctahedron]", "Rh1 and Rh2": "3 Cr at 2.65 to 2.71 Å, 5 Rh at 2.68 to 2.78 Å and 4 Mo at 2.68 to 2.77 Å [anticuboctahedron]", "Rh3": "6 Rh at 2.67 to 2.78 Å, 5 Mo at 2.68 to 2.75 Å and 1 Cr at 2.73 Å [anticuboctahedron]", "Rh4": "8 Rh at 2.67 to 2.78 Å and 4 Mo (1 at 2.69, 2 at 2.70 and 1 at 2.74 Å) [anticuboctahedron]", "Rh5": "7 Rh at 2.68 to 2.77 Å, 4 Mo (2 at 2.69, 1 at 2.73 and 1 at 2.77 Å) and 1 Cr at 2.70 Å [anticuboctahedron]", "Rh6": "7 Mo at 2.67 to 2.76 Å and 5 Rh at 2.71 to 2.74 Å [anticuboctahedron]"}, "lowest_mixture_of_other_formulas": [{"formula": "MoRh2", "space_group": "Pnma", "share_of_atoms": 0.9, "formation_energy_eV_per_atom": -0.256, "structure_is_from": "Alexandria"}, {"formula": "Cr", "share_of_atoms": 0.1}], "energy_above_that_mixture_meV_per_atom": 34}, "notes_on_the_results": {"notes": ["A non-collinear magnetic order, of which none was calculated, is likely to be lower.", "In its magnetic order, a distortion shifts atoms by up to 0.03 Å, which is averaged out in the structure that is given."]}, "run_times": {"relaxation_and_ground_state": ["The learned potential PET-OMat, first guess at the structure, which DFT may not use (20 atoms): 6 s on 4 vCPUs (AMD EPYC).", "r²SCAN single point (20 atoms, 36 k-points, spin-polarised): 35 s on 4 vCPUs (Intel Xeon).", "r²SCAN single point, 18 runs: from 11 s (20 atoms, 168 k-points, light settings) to 2.1 min (40 atoms, 96 k-points, spin-polarised, light settings) on 16 vCPUs (Intel Xeon), summing to 15 min.", "r²SCAN relaxation, 3 runs (6 steps): from 38 s (20 atoms, 140 k-points) to 5.3 min (40 atoms, 72 k-points, spin-polarised) on 16 vCPUs, summing to 6.7 min.", "r²SCAN single point with band energies, 2 runs (40 atoms, 180 k-points, bands at 98 k-points, spin-polarised): 4.3 to 6.1 min each on 16 vCPUs (Intel Xeon).", "Together these used 8.7 vCPU-hours."]}}